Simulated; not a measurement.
{"formula": "Ti4AgIn", "space_group": "Cmmm", "property": "plasma frequency and Fermi velocity", "method": {"name": "r²SCAN", "program": "The DFT code and BoltzTraP2 26.3.1", "known_error": "In our tests on 28 metals, its plasma frequencies missed the measured ones by 13% in the median and were mostly too high, most of all in the magnets Fe and FeSn, at 1.7 and 2.6 times the measured."}, "notes": ["BoltzTraP2 interpolated the bands from 6255 irreducible k-points. The sums over the Fermi surface are at 300 K, without spin–orbit coupling. The plasma frequency is Drude's, unscreened. All electrons are taken to have one mean free path λ, which isn't calculated. Correlations that make electrons heavier are left out."], "values": {"plasma_frequency_eV": 3.24, "rms_fermi_velocity_1e5_m_per_s": 3.45, "resistivity_times_mean_free_path_1e-16_ohm_m2": 18.7, "lowest_plasma_frequency_eV": 3.17, "highest_plasma_frequency_eV": 3.3, "resistivity_times_mean_free_path_along_best_axis_1e-16_ohm_m2": 16.6, "resistivity_times_mean_free_path_along_worst_axis_1e-16_ohm_m2": 23.7}, "structure": {"cell": {"a": 3.997, "b": 13.355, "c": 3.995}, "sites": [["Ti", "4i", 0, 0.3238, 0], ["Ti", "4j", 0, 0.1752, 0.5], ["Ag", "2a", 0, 0, 0], ["In", "2c", 0.5, 0, 0.5]], "relaxed_in": "r²SCAN", "starting_structure": "a calculated one from the Alexandria database"}, "ground_state": {"method": "r²SCAN", "program": "dft", "energy_above_hull_meV_per_atom": 6, "magnetic_order": "none"}, "notes_on_the_results": {"notes": ["The plasma frequency is 3.30 eV along a, 3.25 along c and 3.17 along b, with a root mean square of 3.24. On their own k-mesh, these sums have 0.60 states per eV and atom at the Fermi level.", "The resistivity times λ is 16.6 × 10⁻¹⁶ Ω m² along a, 17.2 along c and 23.7 along b, with a harmonic mean of 18.7."]}, "run_times": {"this_property": ["r²SCAN single point with band energies (6 atoms, 400 k-points, bands at 132 k-points): 19 s on 4 vCPUs (AMD EPYC).", "r²SCAN single point with band energies, 10 runs (6 atoms, 400 k-points): from 8 s (bands at 320 k-points) to 27 s (bands at 2,085 k-points) on 16 vCPUs (AMD EPYC), summing to 2.6 min.", "BoltzTraP2, band interpolation and Boltzmann transport, 4 runs (6 atoms, 6 bands): from 3 s (132 irreducible k-points) to 27 s (2,244 irreducible k-points) on 4 vCPUs (Intel Xeon), summing to 41 s.", "BoltzTraP2, band interpolation and Boltzmann transport (6 atoms, 6 bands, 6,255 irreducible k-points): 2.1 min on 32 vCPUs (Intel Xeon).", "Together these used 1.9 vCPU-hours."]}}